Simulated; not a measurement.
{"formula": "SrOs2O8", "space_group": "C2/m", "property": "Mössbauer parameters", "of": {"nucleus": "189Os"}, "method": {"name": "r²SCAN+rVV10", "program": "dft", "known_error": "These runs use the DFT code's usual PAW data, as the ground state did."}, "notes": ["The parameters are for atoms at rest. Velocities are for the γ ray of 36.2 keV. The coupling is eQVzz, for the ground level's tabulated quadrupole moment Q of +860 mb (Stone, IAEA, INDC(NDS)-0833, 2021).", "The hyperfine field rests on the calculated magnetic order, leaves out its orbital and dipolar parts, which can be as large, and isn't given as a value. It has hardly been tested at this nucleus, and may be several times off.", "The isomer shift is against a source of ¹⁸⁹Ir, from the density at the nucleus by a straight line that is fitted to the measured shifts of 5 sites. So few sites, none of them in an alloy, make the known error itself unsure, and three of them are complex ions, which we calculated in salts of our own choice. We haven't compared this nucleus's calculated couplings with measured ones.", "Spin–orbit coupling is left out, which can move the gradients at and beside Os. In our tests it moved some heavy elements' by next to nothing, and Bi's in Bi₂Se₃ by over half.", "The gradients are those of the magnetic state, whose order, uneven filling of the orbitals or slight distortion can give a site a gradient or an asymmetry that the structure's symmetry forbids.", "The gradient at Os depends on how its open d shell is filled, which spin–orbit coupling, left out here, can change. In our tests on four salts of Fe with nearly degenerate d orbitals, the splittings were mostly 1.6 to 3 times too large.", "The remaining notes are on the crystal's structure and ground state.", "Without a U, r²SCAN+rVV10 can turn an insulating oxide or halide with moments into a metal.", "The magnetic orders were compared without spin–orbit coupling, which is strong on Os, and can change which is lowest.", "r²SCAN+rVV10 can give a metal moments that are too large, or that the real one lacks, and can choose the wrong order."], "values": {"sites": {"Os": {"isomer_shift_mm_per_s": -2.51, "quadrupole_coupling_mm_per_s": 7.32, "Vzz_1e21_V_per_m2": 10.3, "asymmetry": 0.1, "Vzz_axis": "along c (towards a neighbouring O)", "contact_hyperfine_field_T": null}}}, "structure": {"cell": {"a": 11.674, "b": 6.356, "c": 4.766, "beta": 93.56}, "sites": [["Sr", "2a", 0, 0, 0], ["Os", "4i", 0.3357, 0, 0.3756], ["O", "4i", 0.1918, 0, 0.2562], ["O", "4i", 0.3414, 0, 0.7388], ["O", "8j", 0.0941, 0.2728, 0.7246]], "relaxed_in": "r²SCAN+rVV10", "starting_structure": "a calculated one, made by putting other elements into a structure from the Materials Project or the Crystallography Open Database and relaxing it with the learned potential PET-OMat"}, "ground_state": {"method": "r²SCAN+rVV10", "program": "dft", "energy_above_hull_meV_per_atom": 89, "magnetic_order": "ferromagnetic"}, "notes_on_the_results": {"notes": ["At Os the calculation gives a contact hyperfine field of −40.2 T, counted as positive along the crystal's net spin moment.", "By Löwdin's projections in the DFT code, Os's d orbitals hold 5.52 electrons, and dxy + dx²−y² − (dxz + dyz)/2 − dz² is −0.05, with z along the axis of Vzz. These counts move charge from anions to cations, so they compare only between sites with like neighbours, and to about 0.03 electron. A positive imbalance makes Vzz more positive, but uneven p orbitals, which aren't counted, often outweigh it.", "The remaining notes are on the crystal's structure and ground state.", "The crystal's relaxation began in space group P-3m1 with 11 atoms in the primitive cell, and didn't keep that symmetry."]}, "run_times": {"this_property": ["r²SCAN+rVV10 single point with electric field gradients (11 atoms, 1,080 k-points, spin-polarised): 57 s on 16 vCPUs (Intel Xeon).", "r²SCAN+rVV10 single point with electric field gradients on a coarser k-mesh as a check (11 atoms, 576 k-points, spin-polarised): 2.4 min on 4 vCPUs (Intel Xeon).", "r²SCAN+rVV10 single point (11 atoms, 576 k-points, spin-polarised): 74 s on 16 vCPUs (Intel Xeon).", "Together these used 44 vCPU-minutes."]}}